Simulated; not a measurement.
{"formula": "Sr3Mg2P4", "space_group": "C2/m", "property": "electric field gradients and quadrupole couplings", "method": {"name": "r²SCAN", "program": "dft", "known_error": "In our tests on 74 crystals, 83 quadrupole couplings of various elements lay typically 10% from the measured ones, and within 25% four times in five, though small ones can be far off."}, "notes": ["The gradients are for atoms at rest. Vzz is the tensor's principal value of largest size. A coupling is the size of eQVzz/h, for the isotope's tabulated quadrupole moment Q (Stone, IAEA, INDC(NDS)-0833, 2021). A site's number counts its element's sites in the structure's order."], "caution": "Some of these results are doubtful; see the notes after them.", "structure": {"cell": {"a": 16.018, "b": 4.337, "c": 6.852, "beta": 111.89}, "sites": [["Sr", "2a", 0, 0, 0], ["Sr", "4i", 0.1397, 0, 0.5598], ["Mg", "4i", 0.3249, 0, 0.0229], ["P", "4i", 0.207, 0, 0.1927], ["P", "4i", 0.4893, 0, 0.3266]], "relaxed_in": "r²SCAN", "starting_structure": "a calculated one from the Alexandria database"}, "values": {"sites": {"Sr1": {"Vzz_1e21_V_per_m2": 5.7, "asymmetry": 0.74, "isotope": "87Sr", "quadrupole_coupling_size_MHz": 42.1, "highest_NQR_line_MHz": 6.69}, "Sr2": {"Vzz_1e21_V_per_m2": 1.25, "asymmetry": 0.98, "isotope": "87Sr", "quadrupole_coupling_size_MHz": 9.25, "highest_NQR_line_MHz": 1.41}, "Mg": {"Vzz_1e21_V_per_m2": -0.79, "asymmetry": 0.7, "Vzz_axis": "along b", "isotope": "25Mg", "quadrupole_coupling_size_MHz": 3.79, "highest_NQR_line_MHz": 1.05}, "P1": {"Vzz_1e21_V_per_m2": -1.03, "asymmetry": 0.17}, "P2": {"Vzz_1e21_V_per_m2": 11.9, "asymmetry": 0.23}}}, "ground_state": {"method": "r²SCAN", "program": "dft", "energy_above_hull_meV_per_atom": 47, "magnetic_order": "none"}, "notes_on_the_results": {"notes": ["Where the asymmetry is near 1, Vzz's sign and axis say little.", "The remaining notes are on the crystal's structure and ground state.", "In r²SCAN, a gap as narrow as this crystal's is often half the real one, or less."]}, "run_times": {"this_property": ["r²SCAN single point with electric field gradients (9 atoms, 200 k-points): 21 s on 4 vCPUs (Intel Xeon)."]}}